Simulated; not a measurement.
{"formula": "TlCoMnSe3", "space_group": "P2_1/m", "property": "Bader charges", "method": {"name": "r²SCAN, with Bader's analysis of the density", "program": "our DFT code", "known_error": "In our tests on over 100 crystals, our DFT code's and VASP's mean charges of an element differed by 0.01 e in the median, and by about 0.3 e at most, in perchlorates, where our DFT code's match a calculation with all the electrons."}, "notes": ["Sites are numbered by element in the order of the structure's list, and are given only where an element's atoms differ by 0.05 e or more.", "A Bader charge is not an oxidation state: in a salt it's usually smaller, and in an alloy it also counts how the atoms share the space.", "Our own script averages the atoms' charges, and gives any maximum of the density on a bond between two like atoms of a non-metal or metalloid to those atoms.", "Electrons between the atoms, as in an electride, count as an atom's unless the density has a maximum there.", "The values leave out spin–orbit coupling.", "The remaining notes are on the crystal's structure and ground state.", "r²SCAN can give a metal moments that are too large, or that the real one lacks, and can choose the wrong order."], "caution": "The crystal's structure or ground state is in some doubt; see the notes after the results.", "structure": {"cell": {"a": 7.54, "b": 3.699, "c": 11.284, "beta": 106.19}, "sites": [["Tl", "2e", -0.0141, 0.25, 0.1985], ["Co", "2e", 0.493, 0.25, 0.9013], ["Mn", "2e", 0.5201, 0.25, 0.3748], ["Se", "2e", 0.3054, 0.25, 0.6929], ["Se", "2e", 0.2984, 0.25, 0.0377], ["Se", "2e", 0.6992, 0.25, 0.6107]], "relaxed_in": "r²SCAN", "starting_structure": "a calculated one from the Alexandria database"}, "values": {"mean_charges_e": {"Tl": 0.61, "Co": 0.72, "Mn": 1.16, "Se": -0.83}, "charges_of_unlike_sites_e": {"Se1": -0.8, "Se2": -0.82, "Se3": -0.87}, "mean_basin_volumes_Å3": {"Tl": 30.2, "Co": 13.1, "Mn": 12.3, "Se": 30.9}}, "ground_state": {"method": "r²SCAN", "program": "our DFT code", "energy_above_hull_meV_per_atom": 46, "magnetic_order": "antiferromagnetic"}, "notes_on_the_results": {"notes": ["The remaining notes are on the crystal's structure and ground state.", "The crystal's relaxation moved far from the starting structure.", "The ground state's bands, in r²SCAN, touch or overlap only slightly, and that functional can close a real gap."]}, "run_times": {"this_property": ["Our DFT code, r²SCAN single point with Bader charges (12 atoms, 378 k-points, spin-polarised): 4.8 min on 16 vCPUs (Intel Xeon)."]}}